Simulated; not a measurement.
{"formula": "RbN3", "space_group": "I4/mcm", "property": "Seebeck coefficient against doping and temperature", "of": {"carriers": "electrons"}, "method": {"name": "Boltzmann equation at a constant relaxation time, on r²SCAN's bands with spin–orbit coupling", "program": "The DFT code and BoltzTraP2 26.3.1", "known_error": "In our only tests with gaps over 1 eV in r²SCAN, on three oxides and TiCoSb, whose gaps reach 2.2 eV, it fell short of all 14 measured coefficients, typically by a third."}, "notes": ["BoltzTraP2 interpolated the bands from 67 k-points that symmetry leaves distinct, and misses further points near the edges by about 1 meV.", "Each mass is that of one parabolic band with as many electrons and the same conductivity or Seebeck coefficient.", "The values without an axis are for grains of all orientations side by side.", "While one sign of carrier conducts, the coefficient depends on how the relaxation time changes with energy, and not on its length. The second set of values has scattering in proportion to the density of states, which in doped crystals missed measurements by more, nearly always falling short, and sometimes had the wrong sign.", "Doping only moves the Fermi level in the static crystal's bands, which is crude at 10²¹ per cm³. Phonon drag and polarons are left out, and whether the crystal can be so doped or so heated isn't calculated.", "The remaining notes are on the crystal's structure and ground state.", "r²SCAN makes azides too stable beside N₂. So an azide can seem stable though the real one would release energy by giving off N₂.", "The gap in r²SCAN is typically 20 to 30% too narrow, by our tests."], "structure": {"cell": {"a": 6.314, "c": 7.481}, "sites": [["Rb", "4a", 0, 0, 0.25], ["N", "4d", 0, 0.5, 0], ["N", "8h", 0.1318, 0.6318, 0]], "relaxed_in": "r²SCAN", "starting_structure": "a measured one from the Crystallography Open Database"}, "values": {"net_doping_per_cm3": [1e+18, 1e+19, 1e+20, 1e+21], "seebeck_coefficient_microvolt_per_K": {"300 K": [-529, -333, -154, -62], "600 K": [-642, -444, -256, -118], "900 K": [-716, -518, -325, -160]}, "seebeck_coefficient_with_scattering_by_density_of_states_microvolt_per_K": {"300 K": [-472, -278, -105, -20], "600 K": [-563, -366, -176, -42], "900 K": [-623, -425, -232, -72]}, "seebeck_coefficient_by_axis_microvolt_per_K": {"a": {"300 K": [-530, -333, -154, -61], "600 K": [-641, -443, -254, -115], "900 K": [-712, -514, -321, -154]}, "c": {"300 K": [-526, -329, -151, -70], "600 K": [-649, -452, -266, -142], "900 K": [-744, -546, -354, -196]}}, "conductivity_over_relaxation_time_1e18_per_ohm_m_s": {"300 K": [0.024, 0.24, 2.4, 21], "600 K": [0.023, 0.23, 2.2, 20], "900 K": [0.021, 0.21, 2.0, 18]}, "conductivity_over_relaxation_time_by_axis_1e18_per_ohm_m_s": {"a": {"300 K": [0.032, 0.32, 3.2, 28], "600 K": [0.03, 0.3, 3.0, 26], "900 K": [0.027, 0.27, 2.7, 24]}, "c": {"300 K": [0.0086, 0.086, 0.82, 7.5], "600 K": [0.008, 0.08, 0.79, 7.7], "900 K": [0.0078, 0.078, 0.78, 7.8]}}, "fermi_level_above_the_conduction_band_bottom_eV": {"300 K": [-0.09, -0.03, 0.05, 0.22], "600 K": [-0.25, -0.13, 0.0, 0.2], "900 K": [-0.43, -0.25, -0.07, 0.16]}, "conductivity_mass_in_electron_masses": {"300 K": [1.2, 1.2, 1.2, 1.4], "600 K": [1.2, 1.2, 1.3, 1.4], "900 K": [1.4, 1.4, 1.4, 1.5]}, "seebeck_mass_in_electron_masses": {"300 K": [1.3, 1.3, 1.4, 2.1], "600 K": [1.6, 1.6, 1.6, 2.2], "900 K": [1.9, 1.9, 1.9, 2.2]}, "highest_power_factor_over_relaxation_time_1e10_W_per_m_K2_s": {"300 K": 8.1, "600 K": 28, "900 K": 47}, "doping_at_that_power_factor_per_cm3": {"300 K": 1e+21, "600 K": 1e+21, "900 K": 1e+21}, "seebeck_coefficient_at_that_power_factor_microvolt_per_K": {"300 K": -62, "600 K": -118, "900 K": -160}, "with_a_coefficient_of_at_least_100_microvolt_per_K": {"highest_power_factor_over_relaxation_time_1e10_W_per_m_K2_s": {"300 K": 6.1}, "doping_at_that_power_factor_per_cm3": {"300 K": 3e+20}, "seebeck_coefficient_at_that_power_factor_microvolt_per_K": {"300 K": -101}}, "gap_of_these_bands_eV": 4.7}, "ground_state": {"method": "r²SCAN", "program": "dft", "energy_above_hull_meV_per_atom": 0, "magnetic_order": "none"}, "notes_on_the_results": {"notes": ["The bands have a gap of 4.70 eV, against a gap of 4.70 eV without spin–orbit coupling.", "Within 0.3 eV of their bottom, the conduction bands have minima at the zone-boundary point k = (0, 0, 1) (one valley), at the zone-boundary point k = (0, 0, 1) (one valley, 0.15 eV higher) and at the zone-boundary point k = (0.5, 0.5, 0) (2 valleys, 0.29 eV higher). Here k is in the reciprocal axes of the conventional cell. Valleys with a barrier of under 15 meV between them count as one.", "The highest power factor is sought among the dopings of 10¹⁷ to 10²¹ per cm³ that give the coefficient the carriers' own sign, and leave the Fermi level within 0.5 eV of the gap. At 300, 600 and 900 K it is still rising at one of those limits. At 300 K its coefficient is under 100 μV/K in size, so the carriers' own conduction of heat would leave a poor thermoelectric."]}, "run_times": {"this_property": ["r²SCAN+SOC single point with band energies, 2 runs (8 atoms, 75 k-points): 7 s (bands at 40 k-points) and 7 s (bands at 51 k-points) on 16 vCPUs (AMD EPYC).", "BoltzTraP2, band interpolation and Boltzmann transport (8 atoms, 8 bands, 67 irreducible k-points): 6 s on 4 vCPUs (AMD EPYC).", "BoltzTraP2, band interpolation and search for valleys (8 atoms, 8 bands, 67 irreducible k-points): 2 s on 4 vCPUs (Intel Xeon).", "Together these used 4.3 vCPU-minutes."]}}